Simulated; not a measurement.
{"formula": "Rh2Pt8Sb", "space_group": "C2/m", "property": "orbital make-up of the electronic states", "method": {"name": "r²SCAN, with Löwdin's projections of the states", "program": "our DFT code", "known_error": "In our tests on 61 crystals, our DFT code and VASP agreed within 0.05 eV on a centre and 1 point on a share nine times in ten, but another choice of orbitals often changes a share by 10 to 60% of itself, and typically moves a centre by 0.1 eV, or by 0.3 for an early metal's d and 0.7 for a metal's p."}, "notes": ["Our DFT code projects the states on free atoms' orbitals, made orthogonal by Löwdin's method, and our own script averages over energy, so counts and shares are approximate.", "A shell's centre is the mean energy of the middle 80% of its filled states, over all its element's atoms, and its marks are the means around their 10% and 90% points. Its count includes its share of the bonds, so a formally empty shell has one too.", "Energies are from the Fermi level, and states are counted down to −12 eV, or −17 for Sb 5s and Sb 5p. A shell may have gaps between its marks, so its centre is a mean and needn't be a level. Weight in a distant band can pull a mark far out, and the centre too.", "Densities of states are of both spins, and are converged to about 5%, except beside narrow peaks and in dips. Those at the Fermi level are averaged over about 0.1 eV, so beside a steep edge they take in its tail.", "The rest of the states lies in shells that aren't named, such as most elements' outer s, or in no orbital, as between the atoms. Most metals' empty p shells aren't projected on, so their neighbours' counts and shares take in part of that weight.", "These states are calculated without spin–orbit coupling, which would split Pt 5d and Sb 5p.", "The remaining notes are on the crystal's structure and ground state.", "The magnetic orders were compared without spin–orbit coupling, which is strong on Rh, and can change which is lowest.", "r²SCAN can give a metal moments that are too large, or that the real one lacks, and can choose the wrong order."], "values": {"filled_shells": {"Rh 4d": {"electrons_per_atom": 8.2, "centre_eV": -2.66, "lower_mark_eV": -5.5, "upper_mark_eV": -0.4}, "Pt 5d": {"electrons_per_atom": 9.0, "centre_eV": -3.47, "lower_mark_eV": -6.0, "upper_mark_eV": -0.8}, "Sb 5s": {"electrons_per_atom": 1.6, "centre_eV": -10.8, "lower_mark_eV": -12.4, "upper_mark_eV": -2.7}, "Sb 5p": {"electrons_per_atom": 3.1, "centre_eV": -5.85, "lower_mark_eV": -8.1, "upper_mark_eV": -1.9}}, "states_at_the_fermi_level_per_eV_per_atom": 1.07, "mean_states_per_eV_per_atom_in_ranges_from_the_fermi_level": {"−1.5 to 0 eV": 1.17, "−0.3 to 0 eV": 1.2, "0 to 0.3 eV": 0.95, "0 to 1.5 eV": 0.6}, "shares_at_the_fermi_level_percent": {"Pt 5d": 65, "Rh 4d": 28, "Sb 5p": 2, "Sb 5s": 1, "the rest": 5}, "states_at_the_fermi_level_per_eV_per_atom_of_its_element": {"Rh 4d": 1.63, "Pt 5d": 0.96, "Sb 5s": 0.13, "Sb 5p": 0.2}}, "structure": {"cell": {"a": 14.262, "b": 3.957, "c": 6.259, "beta": 105.09}, "sites": [["Rh", "4i", 0.2748, 0, 0.3675], ["Pt", "4i", 0.0944, 0, 0.4545], ["Pt", "4i", 0.1835, 0, 0.9147], ["Pt", "4i", 0.3604, 0, 0.8093], ["Pt", "4i", 0.4524, 0, 0.2743], ["Sb", "2a", 0, 0, 0]], "relaxed_in": "r²SCAN", "starting_structure": "a calculated one from the Alexandria database"}, "ground_state": {"method": "r²SCAN", "program": "our DFT code", "energy_above_hull_meV_per_atom": 60, "magnetic_order": "ferromagnetic"}, "notes_on_the_results": {"notes": ["Within 1.5 eV of the Fermi level the density of states, per eV and atom and averaged over about 0.1 eV, is highest (1.31) at −0.40 eV. Within 1.5 eV of the Fermi level it is lowest (0.34) at the upper end of that range."]}, "run_times": {"this_property": ["Our DFT code, r²SCAN single point with density of states (11 atoms, 486 k-points, 3,179-point k-mesh for the density of states, spin-polarised): 5.3 min on 16 vCPUs (Intel Xeon)."]}}